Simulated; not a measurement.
{"formula": "Na3AcS3", "space_group": "R-3", "property": "relaxed structure and formation energy", "method": {"name": "r²SCAN+rVV10", "program": "dft", "known_error": "On compounds with a large volume per atom in our tests, it missed measured formation enthalpies by 0.06 eV per atom and volumes by 1.7% on average."}, "notes": ["A learned potential took the relaxation's first steps, and DFT finished it. No distortion of lower symmetry was looked for, except any that an order of spins or orbitals brings, so the crystal may be unstable against one.", "The values with spin–orbit coupling rest on a further run, with no atom moved. All the others leave it out.", "The hull is built from a list of measured and predicted phases of these elements, in the same method. Most of those were relaxed by a learned potential and then loosely by DFT, which in a few left the potential's cell as it was.", "The formation energy is relative to bcc Na, fcc Ac and orthorhombic S₈.", "Our list of phases has no other structure of this formula, so none was compared.", "Actinium has no stable isotope, so this crystal is radioactive.", "The gap in r²SCAN+rVV10 is typically 20 to 30% too narrow, by our tests."], "structure": {"cell": {"a": 7.858, "c": 21.068}, "sites": [["Na", "18f", 0.0124, 0.2893, 0.1189], ["Ac", "6c", 0, 0, 0.3339], ["S", "18f", 0.0069, 0.3785, 0.9186]], "relaxed_in": "r²SCAN+rVV10", "before_relaxation": {"source": "a calculated one from the Alexandria database", "space_group": "R-3", "cell": {"a": 7.929, "c": 21.19}, "sites": [["Na", "18f", 0.0133, 0.2899, 0.1185], ["Ac", "6c", 0, 0, 0.3335], ["S", "18f", 0.007, 0.3802, 0.9194]]}}, "values": {"formation_energy_eV_per_atom": -1.701, "energy_above_hull_meV_per_atom": 49, "cohesive_energy_eV_per_atom": 4.05, "band_gap_eV": 3.48, "gap_is_direct": true, "least_direct_gap_eV": 3.48, "density_g_per_cm3": 3.47, "volume_Å3_per_atom": 26.82, "magnetic_order": "none", "formation_energy_with_spin_orbit_eV_per_atom": -1.7, "band_gap_with_spin_orbit_eV": 3.46, "least_direct_gap_with_spin_orbit_eV": 3.46, "dimensions_of_bonding": 3, "is_polar": false, "nearest_neighbours_Å": {"Na–S": 2.73, "Ac–S": 2.98}, "neighbours": {"Na": "4 S at 2.73 to 2.82 Å [NaS₄, with angles of 97 to 134°]", "Ac": "6 S (3 at 2.98 and 3 at 3.04 Å) [AcS₆ octahedron, angles 82 to 97°]", "S": "4 Na at 2.73 to 2.82 Å and 2 Ac at 2.98 and 3.04 Å"}, "shortest_distances_of_other_pairs_Å": {"Na–Na": 3.2, "Na–Ac": 3.73}, "lowest_mixture_of_other_formulas": [{"formula": "NaAcS2", "space_group": "I4_1/amd", "share_of_atoms": 0.571, "formation_energy_eV_per_atom": -2.11, "structure_is_by_analogy": true}, {"formula": "Na2S", "space_group": "Fm-3m", "share_of_atoms": 0.429, "formation_energy_eV_per_atom": -1.271, "structure_is_from": "the Materials Project"}], "energy_above_that_mixture_meV_per_atom": 49}, "notes_on_the_results": {"notes": ["Through its 4 S, Na shares edges with 3 Na and 2 Ac, and corners with 6 Na (Na–S–Na 88 to 127°) and 4 Ac. Through its 6 S, Ac shares edges with 6 Na and 3 Ac, and corners with 12 Na.", "No moments survive from a start with parallel spins.", "The band gap is direct, at Γ. The valence bands are as high at a point near k = (0.07, 0.07, 0), to within 0.01 eV. Here k is in the reciprocal axes of the conventional cell."]}, "run_times": {"relaxation_and_ground_state": ["The learned potential PET-MAD, first guess at the structure, which DFT may not use (14 atoms): 18 s on 4 vCPUs (AMD EPYC).", "r²SCAN+rVV10 single point, 2 runs (14 atoms): 36 s (16 k-points) and 93 s (3×3×3 k-mesh, spin-polarised) on 4 vCPUs (Intel Xeon).", "r²SCAN+rVV10 single point (14 atoms, 100 k-points): 17 s on 16 vCPUs (Intel Xeon).", "r²SCAN+rVV10 relaxation (14 atoms, 3×3×3 k-mesh, 5 steps): 48 s on 16 vCPUs (Intel Xeon).", "r²SCAN+rVV10 single point with band energies, 2 runs (14 atoms, 3×3×3 k-mesh): 12 s (bands at 25 k-points) and 33 s (bands at 52 k-points) on 16 vCPUs (Intel Xeon).", "r²SCAN+rVV10+SOC single point with band energies (14 atoms, 16 k-points, bands at 10 k-points): 84 s on 16 vCPUs (Intel Xeon).", "Together these used 62 vCPU-minutes."]}}